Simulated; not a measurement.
{"formula": "La2NiCu3Sb4", "space_group": "P-4m2", "property": "relaxed structure and formation energy", "method": {"name": "r²SCAN", "program": "dft", "known_error": "On compounds other than oxides and halides in our tests, it missed measured formation enthalpies by 0.06 eV per atom and volumes by 1.6% on average. Its competing phases and elements may have used any of our builds. Put on one zero, their energies agreed within 0.13 meV per atom in nine of ten, but about one magnetic run in fifty ended in another state."}, "notes": ["A learned potential took the relaxation's first steps, and DFT finished it. No distortion of lower symmetry was looked for, except any that an order of spins or orbitals brings, so the crystal may be unstable against one.", "The values with spin–orbit coupling rest on a further run, with no atom moved. All the others leave it out.", "The hull is built from a list of measured and predicted phases of these elements, in the same method. Most of those were relaxed by a learned potential and then loosely by DFT, which in a few left the potential's cell as it was.", "In our tests the cohesive energies of 22 transition metals missed by 0.4 eV per atom on average, and a compound carries its elements' errors in proportion.", "The states at the Fermi level are averaged over about 0.1 eV.", "A label such as Cu1 counts that element's sites, in the structure's order.", "The formation energy is relative to double hcp La, ferromagnetic fcc Ni, fcc Cu and rhombohedral Sb.", "Our list of phases has no other structure of this formula, so none was compared."], "structure": {"cell": {"a": 4.568, "c": 10.299}, "sites": [["La", "2g", 0, 0.5, 0.2324], ["Ni", "1a", 0, 0, 0], ["Cu", "1b", 0.5, 0.5, 0], ["Cu", "2g", 0, 0.5, 0.6312], ["Sb", "1c", 0.5, 0.5, 0.5], ["Sb", "1d", 0, 0, 0.5], ["Sb", "2g", 0, 0.5, 0.8763]], "relaxed_in": "r²SCAN", "before_relaxation": {"source": "a calculated one from the Alexandria database", "space_group": "P-4m2", "cell": {"a": 4.601, "c": 10.314}, "sites": [["La", "2g", 0, 0.5, 0.2342], ["Ni", "1a", 0, 0, 0], ["Cu", "1b", 0.5, 0.5, 0], ["Cu", "2g", 0, 0.5, 0.6315], ["Sb", "1c", 0.5, 0.5, 0.5], ["Sb", "1d", 0, 0, 0.5], ["Sb", "2g", 0, 0.5, 0.8769]]}}, "values": {"formation_energy_eV_per_atom": -0.609, "energy_above_hull_meV_per_atom": 86, "cohesive_energy_eV_per_atom": 4.05, "band_gap_eV": 0.0, "states_at_fermi_level_per_eV_per_atom": 0.24, "unenhanced_sommerfeld_coefficient_mJ_per_K2_per_mol_of_atoms": 0.57, "density_g_per_cm3": 7.84, "volume_Å3_per_atom": 21.49, "magnetic_order": "none", "formation_energy_with_spin_orbit_eV_per_atom": -0.607, "band_gap_with_spin_orbit_eV": 0.0, "states_at_fermi_level_with_spin_orbit_per_eV_per_atom": 0.24, "dimensions_of_bonding": 3, "is_polar": false, "nearest_neighbours_Å": {"Cu–Sb": 2.52, "Ni–Sb": 2.62, "La–Ni": 3.31}, "neighbours": {"La": "2 Ni at 3.31 Å, 6 Cu (2 at 3.31 and 4 at 3.52 Å) and 9 Sb (4 at 3.42, 4 at 3.58 and 1 at 3.67 Å)", "Ni": "4 Sb at 2.62 Å, 4 Cu at 3.23 Å and 4 La at 3.31 Å", "Cu1": "4 Sb at 2.62 Å, 4 Ni at 3.23 Å and 4 La at 3.31 Å", "Cu2": "5 Sb (1 at 2.52 and 4 at 2.65 Å) and 4 La at 3.52 Å", "Sb1 and Sb2": "4 Cu at 2.65 Å, 4 Sb at 3.23 Å and 4 La at 3.58 Å [distorted cuboctahedron]", "Sb3": "3 Cu (1 at 2.52 and 2 at 2.62 Å), 2 Ni at 2.62 Å and 4 La at 3.42 Å [1 more La at 3.67 Å]"}, "lowest_mixture_of_other_formulas": [{"formula": "La3Cu3Sb4", "space_group": "I-43d", "share_of_atoms": 0.5, "formation_energy_eV_per_atom": -0.953, "structure_is_from": "the Materials Project"}, {"formula": "NiSb", "space_group": "P6_3/mmc", "share_of_atoms": 0.2, "formation_energy_eV_per_atom": -0.255, "structure_is_from": "the Materials Project"}, {"formula": "LaCuSb2", "space_group": "P4/nmm", "share_of_atoms": 0.2, "formation_energy_eV_per_atom": -0.834, "structure_is_from": "the Materials Project"}, {"formula": "Cu", "share_of_atoms": 0.1}], "energy_above_that_mixture_meV_per_atom": 86}, "notes_on_the_results": {"notes": ["No lower state came from starting with parallel or opposed spins."]}, "run_times": {"relaxation_and_ground_state": ["The learned potential PET-OMat, first guess at the structure, which DFT may not use (10 atoms): 9 s on 4 vCPUs (Intel Xeon).", "r²SCAN single point, 8 runs: from 22 s (10 atoms, 144 k-points, light settings) to 1.7 min (20 atoms, 72 k-points, spin-polarised, light settings) on 4 vCPUs (Intel Xeon), summing to 6.9 min.", "r²SCAN single point (20 atoms, 72 k-points, spin-polarised, light settings): 22 s on 16 vCPUs (AMD EPYC).", "r²SCAN relaxation (10 atoms, 192 k-points, 5 steps): 22 s on 16 vCPUs (Intel Xeon).", "r²SCAN single point with band energies (10 atoms, 196 k-points, bands at 121 k-points): 11 s on 16 vCPUs (AMD EPYC).", "r²SCAN single point with density of states (10 atoms, 147 k-points, 1,176-point k-mesh for the density of states): 16 s on 16 vCPUs (Intel Xeon).", "r²SCAN+SOC single point with density of states (10 atoms, 147 k-points, 1,176-point k-mesh for the density of states): 26 s on 16 vCPUs (AMD EPYC).", "Together these used 54 vCPU-minutes."]}}